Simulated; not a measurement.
{"formula": "La8Au2Si", "space_group": "C2/m", "property": "Bader charges", "method": {"name": "r²SCAN, with Bader's analysis of the density", "program": "our DFT code", "known_error": "In our tests on over 100 crystals, our DFT code's and VASP's mean charges of an element differed by 0.01 e in the median, and by about 0.3 e at most, in perchlorates, where our DFT code's match a calculation with all the electrons."}, "notes": ["Sites are numbered by element in the order of the structure's list, and are given only where an element's atoms differ by 0.05 e or more.", "A Bader charge is not an oxidation state: in a salt it's usually smaller, and in an alloy it also counts how the atoms share the space.", "Our own script averages the atoms' charges, and gives any maximum of the density on a bond between two like atoms of a non-metal or metalloid to those atoms.", "Electrons between the atoms, as in an electride, count as an atom's unless the density has a maximum there.", "The values leave out spin–orbit coupling."], "structure": {"cell": {"a": 19.334, "b": 5.235, "c": 7.175, "beta": 110.25}, "sites": [["La", "4i", 0.0875, 0, 0.4637], ["La", "4i", 0.1705, 0, 1.0027], ["La", "4i", 0.2998, 0, 0.6506], ["La", "4i", 0.4831, 0, 0.2166], ["Au", "4i", 0.3308, 0, 0.2627], ["Si", "2a", 0, 0, 0]], "relaxed_in": "r²SCAN", "starting_structure": "a calculated one from the Alexandria database"}, "values": {"mean_charges_e": {"La": 0.79, "Au": -2.14, "Si": -2.07}, "charges_of_unlike_sites_e": {"La1": 0.55, "La2": 1.12, "La3": 0.63, "La4": 0.87}, "mean_basin_volumes_Å3": {"La": 29.0, "Au": 36.5, "Si": 35.6}}, "ground_state": {"method": "r²SCAN", "program": "our DFT code", "energy_above_hull_meV_per_atom": 41, "magnetic_order": "none"}, "run_times": {"this_property": ["Our DFT code, r²SCAN single point with Bader charges (11 atoms, 315 k-points): 23 s on 16 vCPUs (AMD EPYC)."]}}